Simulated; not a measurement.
{"formula": "C13H18N2O", "space_group": "P2_1", "property": "orbital make-up of the electronic states", "method": {"name": "r²SCAN+rVV10, with Löwdin's projections of the states", "program": "our DFT code", "known_error": "In our tests on 61 crystals, our DFT code and VASP agreed within 0.05 eV on a centre and 1 point on a share nine times in ten, but another choice of orbitals often changes a share by 10 to 60% of itself, and typically moves a centre by 0.1 eV, or by 0.3 for an early metal's d and 0.7 for a metal's p."}, "notes": ["Our DFT code projects the states on free atoms' orbitals, made orthogonal by Löwdin's method, and our own script averages over energy, so counts and shares are approximate.", "A shell's centre is the mean energy of the middle 80% of its filled states, over all its element's atoms, and its marks are the means around their 10% and 90% points. Its count includes its share of the bonds, so a formally empty shell has one too.", "What a shell has below the lowest energy that is counted, as in the 2s bands of N, O and F, is left out, so its count can be short.", "Energies are from the valence-band top, and states are counted down to −12 eV. A shell may have gaps between its marks, so its centre is a mean and needn't be a level. Weight in a distant band can pull a mark far out, and the centre too.", "The shares of the highest filled and the lowest empty state are means over any states that are degenerate with them. Those within 0.3 eV can differ, since a flatter band nearby can outweigh that state.", "The rest of the states lies in shells that aren't named, such as most elements' outer s, or in no orbital, as between the atoms.", "The remaining notes are on the crystal's structure and ground state.", "In a crystal of molecules, the gap in r²SCAN+rVV10 was typically 35 to 45% narrower than by G₀W₀ in our tests."], "values": {"filled_shells": {"C 2p": {"electrons_per_atom": 2.9, "centre_eV": -4.89, "lower_mark_eV": -9.1, "upper_mark_eV": -1.6}, "H 1s": {"electrons_per_atom": 0.7, "centre_eV": -5.46, "lower_mark_eV": -10.0, "upper_mark_eV": -2.7}, "O 2p": {"electrons_per_atom": 4.7, "centre_eV": -3.07, "lower_mark_eV": -6.9, "upper_mark_eV": -0.7}, "N 2p": {"electrons_per_atom": 3.8, "centre_eV": -4.56, "lower_mark_eV": -9.7, "upper_mark_eV": -0.1}}, "shares_within_0.3_eV_of_the_valence_band_top_percent": {"N 2p": 64, "C 2p": 15, "H 1s": 9, "O 2p": 5, "the rest": 7}, "shares_within_0.3_eV_of_the_conduction_band_bottom_percent": {"C 2p": 85, "H 1s": 2, "N 2p": 2, "O 2p": 2, "the rest": 9}, "shares_of_the_highest_filled_state_percent": {"N 2p": 65, "C 2p": 15, "H 1s": 9, "O 2p": 5, "the rest": 7}, "shares_of_the_lowest_empty_state_percent": {"C 2p": 82, "H 1s": 3, "O 2p": 2, "N 2p": 2, "the rest": 11}}, "structure": {"cell": {"a": 6.697, "b": 7.849, "c": 11.344, "beta": 103.83}, "sites": [["C", "2a", 0.0223, 0.0052, 0.1944], ["C", "2a", 0.0539, 0.7152, 0.6591], ["C", "2a", 0.1291, 0.5, 0.0313], ["C", "2a", 0.132, 0.4399, 0.916], ["C", "2a", 0.154, 0.2645, 0.4237], ["C", "2a", 0.2006, 0.8729, 0.2288], ["C", "2a", 0.214, 0.1676, 0.5449], ["C", "2a", 0.2672, 0.437, 0.1338], ["C", "2a", 0.2745, 0.314, 0.9056], ["C", "2a", 0.3578, 0.9344, 0.3384], ["C", "2a", 0.3731, 0.0279, 0.5458], ["C", "2a", 0.4089, 0.3122, 0.1226], ["C", "2a", 0.4119, 0.2505, 0.008], ["H", "2a", 0.0183, 0.5972, 0.0402], ["H", "2a", 0.0891, 0.1232, 0.1691], ["H", "2a", 0.0897, 0.8066, 0.7353], ["H", "2a", 0.0762, 0.1106, 0.5651], ["H", "2a", 0.1471, 0.4008, 0.443], ["H", "2a", 0.1337, 0.7518, 0.2478], ["H", "2a", 0.2211, 0.5067, 0.7232], ["H", "2a", 0.1732, 0.7292, 0.6087], ["H", "2a", 0.1448, 0.8905, 0.4276], ["H", "2a", 0.276, 0.2511, 0.375], ["H", "2a", 0.2727, 0.8561, 0.1529], ["H", "2a", 0.2634, 0.4849, 0.2229], ["H", "2a", 0.2764, 0.257, 0.618], ["H", "2a", 0.2783, 0.2641, 0.8169], ["H", "2a", 0.4031, 0.9562, 0.6308], ["H", "2a", 0.5177, 0.0827, 0.5354], ["H", "2a", 0.5126, 0.2592, 0.2024], ["H", "2a", 0.5202, 0.1518, 0.9985], ["O", "2a", 0.4806, 0.5049, 0.6682], ["N", "2a", 0.0701, 0.5392, 0.7031], ["N", "2a", 0.2988, 0.9134, 0.4438]], "relaxed_in": "r²SCAN+rVV10", "starting_structure": "a measured one from the Crystallography Open Database"}, "ground_state": {"method": "r²SCAN+rVV10", "program": "our DFT code", "energy_above_hull_meV_per_atom": 133, "magnetic_order": "none"}, "notes_on_the_results": {"notes": ["The remaining notes are on the crystal's structure and ground state.", "Its volume ends 8% smaller than in the measured structure from which it began. The calculation leaves out thermal and zero-point expansion."]}, "run_times": {"this_property": ["Our DFT code, r²SCAN+rVV10 single point with density of states (68 atoms, 48 k-points, 315-point k-mesh for the density of states): 2.5 min on 16 vCPUs (AMD EPYC)."]}}